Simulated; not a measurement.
{"property": "capture of carriers at a defect's level", "host": "3C-SiC", "formula": "SiC", "space_group": "F-43m", "defect": "B on a site of Si", "symbol": "B_Si", "level": "(0/-1)", "series": ["Capture at the levels of B_Si in 3C-SiC", "Capture at the (0/-1) level of B_Si in 3C-SiC, alone and with a neighbouring defect", "Capture at the (0/-1) level of defects on a site of Si in 3C-SiC", "Capture at the (0/-1) level of B on a group-IV site, in several hosts"], "method": "Every value is calculated by DFT, and not measured, in our plane-wave PAW DFT code. Each is under its method's name: the screened hybrid HSE06; DD-r²SCAN, which is r²SCAN with a share of 1/ε∞ = 0.153 of unscreened exact exchange; the middle-range hybrid HISS; or plain r²SCAN, whose gap is too narrow. The cell has 216 sites, on r²SCAN's lattice, with a shifted 2×2×2 k-mesh and smooth cutoffs centred on 390 eV (HSE06, DD-r²SCAN, HISS and r²SCAN). Each charge's start came from a search of many sites, shapes and spins in r²SCAN and HSE06, on an earlier build. HSE06 relaxed those starts. To find two states that a downhill path joins, one charge's structure is then given the other charge and relaxed. Each method relaxed both states at those spins, and followed each along the line through the minima, with closed shells kept unpolarised. Lower electronic states were searched for at both minima's structures, and not at the other points. The points take a looser SCF tolerance than the default, which moved a test's energy by under 0.2 meV. Where the carrier leaves its orbital on the defect, the difference of the two curves is extended as a straight line. Levels have Kumagai and Oba's correction (Phys. Rev. B 89, 195205), and count from that method's own band edges. The ions beyond the cell are added, as a second vibration that a point charge displaces, to the relaxation energies, Huang–Rhys factors, light, barriers and cross-sections. Cross-sections follow Alkauskas, Yan and Van de Walle (Phys. Rev. B 90, 075202), on each method's anharmonic curves. All take HSE06's electron–phonon coupling with the bands within 26 meV of the edge, uncorrected for the cell's charge, and a point charge's Sommerfeld factor at HSE06's harmonic mean mass. That analysis is by our own code. There is no spin–orbit coupling, dispersion term, vibrational entropy or narrowing of the gap by vibrations.", "lab_check": {"result": "This kind missed most of the marks that were set before it was compared with measurements. Only its levels passed. The figures are HSE06's, mostly for Si, Ge and GaN, and no gate oxide or silicon nitride was checked.", "levels": "Passed in HSE06 and DD-r²SCAN, and missed in the other two. 55 of 57 were found, and missed by 0.13 eV on average (10% of the gap), and by up to 0.67. DD-r²SCAN's missed by 0.13, HISS's by 0.18 and r²SCAN's by 0.28. Differences within a host missed by 0.14 eV, which is 90% of their mean size, though those over 0.2 eV had the right sign in 93% of pairs. The only three in oxides (Ga₂O₃ and ZnO) were all about 0.4 eV too shallow (34 to 71% of their depth). HSE06's gaps of GaN and AlN are 8% too narrow, and the other hybrids' 5 to 16% too wide. Oxides' gaps may be further off.", "relaxation_energies": "Missed. 20 were too large by 0.17 eV on average (53% of the measured mean), as an offset and not a factor, and the other hybrids' were larger still. In GaN about 0.07 eV of that comes from how the measured ones are defined. Changes within a host were good to 28%, and those over 0.1 eV had the right sign in 96% of pairs. Ten phonon energies were 37% too low, largely as they leave out the ions beyond the cell.", "light": "Missed. All 16 energies were too low, by 0.45 eV on average (17%; DD-r²SCAN's missed by 12% and HISS's by 11%) and by up to 1.3 in ZnO, though changes over 0.2 eV within a host all had the right sign. Ten widths in GaN were within 11% on average, but their order was unreliable.", "cross_sections": "Missed badly. 30 of 44 got a value. The 16 that release under three times their relaxation energy were off by a median factor of 10, and by up to 10⁵. The other 14 were off by a median factor of about 6,000, and by up to 10¹⁰ or more, nearly all too low, as were all 7 at attractive centres.", "barriers": "Missed. The cross-sections' own had a value for only 11, which missed by 0.02 eV on average, or as much as their size. Of the 16 classical barriers on the curves, 8 were under 0.1 eV, and the rest were 0.12 to 2.3 eV. So a high barrier or a small cross-section here doesn't show that the real capture is slow."}, "known_error": "A random sample, of 69 levels of 25 defects, was repeated in HSE06 in a cell about twice as large, at one k-point. In gaps over 2 eV the levels moved by 0.3% of the gap on average, the relaxation energies by 1.5% of their mean and the barriers by 5% of theirs. In narrower gaps those were 1.3%, 7% and 27%, the last mostly in a few cases. Cross-sections typically moved under twofold, but at worst by over 10⁵ (in Ge). By the later, fuller set of those repeats, about one in nine distances between the minima, and one in seven Huang–Rhys factors, moved by 10% or more. Searching 26 crossings in all coordinates changed their barriers by about 20% of their mean, and lowered 5 by over 0.1 eV. In a small cell, VASP's HSE06 repeated 172 sums of the two relaxation energies to 0.3% of their mean in the wider gaps, and to 0.5% in the narrower. In one more it ended in another electronic state, and was 55% higher. A barrier that rests on an extended curve is rough. Searching 61 defects again, with three times the random moves, found a lower state at 7 of their 183 stable charges (4%).", "definitions": "Q is the mass-weighted distance along the straight line from the higher charge's minimum (x = 0) to the lower's (x = 1). A charge's relaxation energy is its energy at the other's structure above its own minimum. Its phonon energy is from the cell's curvature along Q about that minimum, and its Huang–Rhys factor counts the phonons in its relaxation. A barrier on the curves is the least classical energy at which the two states meet, with the carrier at its band's edge. Tunnelling or a crossing off the line can make a real activation energy far lower, and a repulsive centre's field adds to it. Marcus's is (released − λ)²/4λ, for the mean relaxation energy λ, where the two are within twofold. A capture is inverted if it releases more than the final charge's relaxation energy. Light's energies are vertical ones, between the level and that band's edge. They're given where they lie in the gap and both charges keep the carrier on the defect, and don't show that it glows. A width is at half height, for a Gaussian. It takes one vibration along the line for all those in the cell, and so is narrower than they would give wherever soft and stiff ones both take part. A cross-section is for direct capture by many phonons alone, into one final structure, and is the coefficient over √(3kT/m), with the density-of-states mass. It leaves out capture through excited or hydrogen-like states, other vibrations, Auger capture and light, so a real one can be far larger. The carrier is taken to be in its band, though many oxides trap holes by themselves. A host's atom between the sites, with an empty site beside it, has sometimes just swung aside by about 1 Å, with its bonds whole. A small v is a vacancy.", "notes_with_values_in_HSE06_unless_they_name_another_method": ["Some of these results are doubtful; see the notes after them."], "band_gap_eV": {"HSE06": 2.23, "DD-r²SCAN": 2.6, "HISS": 2.75, "r²SCAN": 1.72}, "level_above_valence_band_eV": {"HSE06": 0.4, "DD-r²SCAN": 0.62, "HISS": 0.78, "r²SCAN": 0.13}, "distance_between_the_minima_u½Å": {"HSE06": 1.83, "DD-r²SCAN": 1.91, "HISS": 2.07, "r²SCAN": 1.65}, "longest_move_of_an_atom_Å": {"HSE06": 0.36, "DD-r²SCAN": 0.38, "HISS": 0.41, "r²SCAN": 0.33}, "part_of_each_relaxation_energy_from_ions_beyond_the_cell_eV": 0.08, "states": [{"charge": 0, "net_spin_μB": 1, "structure_in_HSE06": "One B lies 0.36 Å from a 4-fold site of Si, with 3 C at 1.65 Å.", "relaxation_is_a_rough_one_from_an_extended_curve_in": "HSE06, DD-r²SCAN, HISS and r²SCAN", "relaxation_energy_eV": {"HSE06": 0.63, "DD-r²SCAN": 0.76, "HISS": 1.06, "r²SCAN": 0.54}, "phonon_energy_meV": {"HSE06": 43, "DD-r²SCAN": 46, "HISS": 50, "r²SCAN": 37}, "Huang_Rhys_factor": {"HSE06": 14.0, "DD-r²SCAN": 16.0, "HISS": 20.0, "r²SCAN": 13.0}}, {"charge": -1, "net_spin_μB": 0, "structure_in_HSE06": "One B lies on a 4-fold site of Si, with 4 C at 1.76 Å.", "relaxation_energy_eV": {"HSE06": 1.19, "DD-r²SCAN": 1.23, "HISS": 1.37, "r²SCAN": 1.0}, "phonon_energy_meV": {"HSE06": 77, "DD-r²SCAN": 75, "HISS": 76, "r²SCAN": 75}, "Huang_Rhys_factor": {"HSE06": 15.0, "DD-r²SCAN": 16.0, "HISS": 18.0, "r²SCAN": 13.0}}], "electron_capture": {"reaction": "B_Si(0) + e⁻ → B_Si(-1)", "centre": "neutral", "energy_released_eV": {"HSE06": 1.83, "DD-r²SCAN": 1.98, "HISS": 1.97, "r²SCAN": 1.6}, "Marcus's_barrier_eV": {"HSE06": 0.23, "DD-r²SCAN": 0.25, "HISS": 0.12, "r²SCAN": 0.22}, "emitted_light_eV": {"HSE06": 0.64, "DD-r²SCAN": 0.76, "HISS": 0.6, "r²SCAN": 0.59}, "its_width_at_0_K_eV": {"DD-r²SCAN": 0.52}, "direct_multiphonon_cross_section_at_300_K_cm²": {"HSE06": 6.9e-17, "DD-r²SCAN": 2.4e-17, "HISS": 6.7e-17, "r²SCAN": 1e-16}, "its_range_among_the_hybrids_in_decades": 0.5, "in_HSE06": {"coupling_eV_per_u½Å": 0.061, "coupling_taken_at": "B_Si(0)", "Sommerfeld_factor_at_300_K": 1.0, "coefficient_at_300_K_cm³_per_s": 1.4e-09, "cross_section_cm²": {"150 K": 5.3e-17, "450 K": 1e-16}, "its_activation_energy_near_300_K_eV": 0.02}}, "hole_capture": {"reaction": "B_Si(-1) + h⁺ → B_Si(0)", "centre": "attractive", "energy_released_eV": {"HSE06": 0.4, "DD-r²SCAN": 0.62, "HISS": 0.78, "r²SCAN": 0.13}, "barrier_rests_on_an_extended_curve_in": "HSE06, DD-r²SCAN, HISS and r²SCAN", "barrier_on_the_curves_eV": {"HSE06": 0.04, "DD-r²SCAN": 0.01, "HISS": 0.03}, "Marcus's_barrier_eV": {"HSE06": 0.07, "DD-r²SCAN": 0.03, "HISS": 0.04, "r²SCAN": 0.14}, "absorbed_light_that_frees_the_carrier_eV": {"HSE06": 1.59, "DD-r²SCAN": 1.85, "HISS": 2.15, "r²SCAN": 1.13}, "doubts_on_the_cross_section": "A value over 2.5e-14 cm² passes what s-wave scattering allows at 300 K, so it only shows that the capture is very fast.", "direct_multiphonon_cross_section_at_300_K_cm²": {"HSE06": 6.2e-13, "DD-r²SCAN": 1.3e-12, "HISS": 7.2e-13, "r²SCAN": 3e-14}, "its_range_among_the_hybrids_in_decades": 0.3, "in_HSE06": {"coupling_eV_per_u½Å": 0.09, "coupling_taken_at": "B_Si(0)", "Sommerfeld_factor_at_300_K": 11.0, "coefficient_at_300_K_cm³_per_s": 5.5e-06, "cross_section_cm²": {"150 K": 1.2e-12, "450 K": 4.2e-13}, "its_activation_energy_near_300_K_eV": -0.03}}, "agreement_between_methods": {"the_level_lies": {"in the gap's lower half": "HSE06, DD-r²SCAN, HISS and r²SCAN"}, "the_lower_barrier_on_the_curves_is": {"the hole's": "HSE06, DD-r²SCAN and HISS", "neither, within 0.05 eV or both too high": "r²SCAN"}, "the_electron's_capture_is": {"inverted": "HSE06, DD-r²SCAN, HISS and r²SCAN"}, "the_hole's_capture_is": {"not inverted": "HSE06, DD-r²SCAN, HISS and r²SCAN"}, "range_of_λ_among_the_hybrids_as_percent_of_its_mean": 29}, "atoms_in_HSE06": {"orbital_that_takes_the_carrier": "By Löwdin's projections at x = 0.5 and one k-point, which can make like atoms differ, it has 33% on C4 (mostly p) and 8% on B1 (mostly p), and 11% on the half of the atoms that is furthest from the defect.", "bonds_and_near_distances_that_change_most_Å_from_0_to_-1": ["C4–B1 2.422 → 1.764", "C3–B1 1.654 → 1.763", "C2–B1 1.654 → 1.763", "C1–B1 1.654 → 1.763", "C2–Si1 1.913 → 1.883", "C3–Si2 1.913 → 1.883"], "columns": "atom | place at x = 0, in Å from the defect's middle | move to x = 1, in Å | moments at x = 0 and 1, in μB | Bader charges likewise", "nearest_atoms": ["B1 | 0.00 0.00 0.00 | 0.21 0.21 0.21 | 0.04 0.00 | 1.81 1.73", "C1 | 1.20 -0.81 -0.81 | 0.03 0.00 0.00 | 0.03 0.00 | -2.71 -2.69", "C2 | -0.81 -0.81 1.20 | 0.00 0.00 0.03 | 0.03 0.00 | -2.71 -2.69", "C3 | -0.81 1.20 -0.81 | 0.00 0.03 0.00 | 0.03 0.00 | -2.71 -2.69", "C4 | 1.40 1.40 1.40 | -0.17 -0.17 -0.17 | 0.47 0.00 | -2.25 -2.69", "Si1 | -1.96 -1.96 0.20 | 0.03 0.03 0.02 | 0.01 0.00 | 2.83 2.84", "Si2 | -1.96 0.20 -1.96 | 0.03 0.02 0.03 | 0.01 0.00 | 2.83 2.84", "Si3 | 2.40 2.40 0.20 | -0.05 -0.05 0.02 | 0.04 0.00 | 2.87 2.84"]}, "curves_in_HSE06": {"columns": "x | Q in u½Å | the cell's energy in eV above its own minimum, of B_Si(0) | of B_Si(-1). Brackets mark a point that the curve leaves out, as one charge's electrons are changing their state there or before it, and a dash one that wasn't obtained.", "points": ["-1.52 | -2.77 | 2.602 | (5.275)", "-1.14 | -2.09 | 1.410 | 3.890", "-0.79 | -1.44 | 0.621 | 2.804", "-0.49 | -0.90 | 0.225 | 2.073", "0.00 | 0.00 | 0.000 | 1.108", "0.25 | 0.46 | 0.040 | 0.712", "0.50 | 0.91 | 0.127 | 0.373", "0.75 | 1.37 | (0.210) | 0.113", "1.00 | 1.83 | (0.241) | 0.000", "1.29 | 2.37 | (0.464) | 0.265", "1.43 | 2.61 | – | 0.641", "1.58 | 2.90 | – | 1.465", "1.72 | 3.15 | – | 2.680"]}, "host_crystal": {"primitive_cell_Å": ["2.1783 -2.1783 0.0000", "-2.1783 0.0000 -2.1783", "2.1783 2.1783 0.0000"], "supercell_matrix": [[-3, 0, 3], [-3, 0, -3], [-3, -6, -3]], "nearest_image_Å": 13.1, "means_over_directions_in_r²SCAN": {"optical_permittivity": 6.55, "static_permittivity": 9.86, "mean_longitudinal_optical_phonon_meV": 121}, "masses_of_one_band_and_valley_in_HSE06": {"electron": {"density_of_states": 0.32, "harmonic_mean": 0.28}, "hole": {"density_of_states": 1.7, "harmonic_mean": 0.46}}}, "notes_on_the_results": {"notes_with_values_in_HSE06_unless_they_name_another_method": ["In HISS the curves leave out one or more points at or between the minima, from where the energy or slope breaks from their trend, so barriers beyond that are less sure."]}, "run_times": ["HSE06 relaxation and search for lower electronic states in our DFT code, 3 runs (216 atoms): 25 to 30 s each on one H100.", "HSE06 in our DFT code: both charges' relaxations, the points of both curves, and the searches for lower electronic states (216 atoms): 234 s on one H100.", "HSE06 relaxation of the perfect supercell, and band edges in the primitive cell, in our DFT code (216 atoms): 14 s on one H200.", "HSE06 electron–phonon couplings with the band edges in our DFT code (216 atoms): 92 s on one H100.", "DD-r²SCAN in our DFT code: both charges' relaxations, the points of both curves, and the searches for lower electronic states (216 atoms): 283 s on one H100.", "DD-r²SCAN relaxation of the perfect supercell, and band edges in the primitive cell, in our DFT code (216 atoms): 19 s on one H200.", "HISS in our DFT code: both charges' relaxations, the points of both curves, and the searches for lower electronic states (216 atoms): 269 s on one H100.", "HISS relaxation of the perfect supercell, and band edges in the primitive cell, in our DFT code (216 atoms): 27 s on one H200.", "r²SCAN in our DFT code: both charges' relaxations, the points of both curves, and the searches for lower electronic states (216 atoms): 1,334 s on 32 vCPUs (AMD EPYC 9755).", "r²SCAN relaxation of the perfect supercell, and band edges in the primitive cell, in our DFT code (216 atoms): 22 s on 32 vCPUs (AMD EPYC)."]}